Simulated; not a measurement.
{"formula": "CdAl4O7", "space_group": "C2/c", "property": "electric field gradients and quadrupole couplings", "method": {"name": "r²SCAN", "program": "dft", "known_error": "In our tests on 74 crystals, 83 quadrupole couplings of various elements lay typically 10% from the measured ones, and within 25% four times in five, though small ones can be far off."}, "notes": ["The gradients are for atoms at rest. Vzz is the tensor's principal value of largest size. A coupling is the size of eQVzz/h, for the isotope's tabulated quadrupole moment Q (Stone, IAEA, INDC(NDS)-0833, 2021). A site's number counts its element's sites in the structure's order.", "The remaining notes are on the crystal's structure and ground state.", "The gap in r²SCAN is typically 20 to 30% too narrow, by our tests."], "caution": "Some of these results are doubtful; see the notes after them.", "structure": {"cell": {"a": 12.629, "b": 8.854, "c": 5.417, "beta": 105.39}, "sites": [["Cd", "4e", 0, 0.2101, 0.25], ["Al", "8f", 0.1226, 0.4383, 0.7388], ["Al", "8f", 0.1578, 0.0835, 0.8159], ["O", "4e", 0, 0.4712, 0.25], ["O", "8f", 0.1144, 0.0652, 0.0963], ["O", "8f", 0.1162, 0.2504, 0.648], ["O", "8f", 0.1962, 0.4461, 0.0715]], "relaxed_in": "r²SCAN", "starting_structure": "a calculated one from the Materials Project"}, "values": {"sites": {"Cd": {"Vzz_1e21_V_per_m2": -4.25, "asymmetry": 0.28}, "Al1": {"Vzz_1e21_V_per_m2": -2.01, "asymmetry": 0.94, "Vzz_axis": "at 17° to its shortest bond (to O)", "isotope": "27Al", "quadrupole_coupling_size_MHz": 7.14, "highest_NQR_line_MHz": 1.91}, "Al2": {"Vzz_1e21_V_per_m2": 1.91, "asymmetry": 0.42, "Vzz_axis": "at 89° to its shortest bond (to O)", "isotope": "27Al", "quadrupole_coupling_size_MHz": 6.77, "highest_NQR_line_MHz": 1.97}, "O1": {"Vzz_1e21_V_per_m2": -4.8, "asymmetry": 0.01, "isotope": "17O", "quadrupole_coupling_size_MHz": 2.97, "highest_NQR_line_MHz": 0.891}, "O2": {"Vzz_1e21_V_per_m2": -4.81, "asymmetry": 0.46, "isotope": "17O", "quadrupole_coupling_size_MHz": 2.98, "highest_NQR_line_MHz": 0.861}, "O3": {"Vzz_1e21_V_per_m2": -3.95, "asymmetry": 0.31, "isotope": "17O", "quadrupole_coupling_size_MHz": 2.44, "highest_NQR_line_MHz": 0.719}, "O4": {"Vzz_1e21_V_per_m2": -4.09, "asymmetry": 0.28, "isotope": "17O", "quadrupole_coupling_size_MHz": 2.53, "highest_NQR_line_MHz": 0.748}}}, "ground_state": {"method": "r²SCAN", "program": "dft", "energy_above_hull_meV_per_atom": 20, "magnetic_order": "none"}, "notes_on_the_results": {"notes": ["By Löwdin's projections, Al1's p orbital along the axis of Vzz holds 0.41 electrons, and the two across it 0.39 each on average; Al2's p orbital along the axis of Vzz holds 0.40 electrons, and the two across it 0.40 each on average. These counts move charge from anions to cations, so they compare only between sites with like neighbours, and to about 0.03 electron. In our tests an imbalance of under 0.2 electron followed the gradient poorly.", "Where the asymmetry is near 1, Vzz's sign and axis say little."]}, "run_times": {"this_property": ["r²SCAN single point with electric field gradients (24 atoms, 147 k-points): 8 s on 16 vCPUs (AMD EPYC).", "r²SCAN single point (24 atoms, 147 k-points): 12 s on 16 vCPUs (AMD EPYC).", "Together these used 5.3 vCPU-minutes."]}}